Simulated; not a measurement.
{"material": "TiN(001) on ZrSi₂(111) (C49 structure)", "family": "metal films on silicides and a germanide", "design": {"metal": "TiN(001)", "substrate": "ZrSi2(111)"}, "interface": "TiN(001) on ZrSi₂(111) (C49 structure)", "metal_structure": "rock salt", "model": "A clean film on a clean face, at 0 K. It is strained to a common cell with at least six of its atoms to a layer, and never to a smaller one or a multiple of that, even where the two lattices match, so it usually meets the face at many different sites. The work of adhesion is the work to part them, or twice the metal's surface energy if that is less. The contact angle follows from it by the Young–Dupré equation.", "method": "r²SCAN+rVV10 with PAW at 450 eV, in the DFT code. The learned potential PET-MAD searched for the face's reconstruction and the film's placing, and DFT relaxed the lowest that it found, with the ceramic's lower half held and the film's outer layers rigid. There is no dipole correction. Each material's crystal and surface energy, and an insulator's band edges, were calculated once beforehand, and aren't among this design's timed runs.", "check_against_measurements": {"summary": "No measurement of wetting was found for these crystals, so the values are unchecked. On insulating oxides and halides, the same method's changes were 0.73 J/m² off, against 0.84 for predicting none.", "properties": {}}, "warnings": ["The film is perfectly ordered, and none of its elements is let gather at a face. Its contact angle is only formal."], "work_of_adhesion_J_per_m2": 1.28, "work_to_part_J_per_m2": 1.28, "work_to_part_before_sides_relax_J_per_m2": 2.04, "work_to_part_by_PET_MAD_J_per_m2": 0.83, "given_back_as_sides_relax_J_per_m2": {"film": 0.3, "ceramic": 0.46}, "contact_angle_degrees": 106, "metal_surface_energy_J_per_m2": 1.78, "ceramic_surface_energy_mean_of_both_faces_J_per_m2": 1.85, "first_layer_above_highest_ceramic_atom_angstrom": 1.73, "first_layer_to_nearest_ceramic_atom": {"N–Si": {"least_angstrom": 1.83, "mean_angstrom": 2.69, "film_atoms": 13, "film_atoms_near_the_least": 5, "near_means_within_angstrom": 0.35}, "N–Zr": {"least_angstrom": 2.41, "mean_angstrom": 3.58, "film_atoms": 13, "film_atoms_near_the_least": 1, "near_means_within_angstrom": 0.35}, "Ti–Si": {"least_angstrom": 2.53, "mean_angstrom": 2.77, "film_atoms": 13, "film_atoms_near_the_least": 9, "near_means_within_angstrom": 0.35}, "Ti–Zr": {"least_angstrom": 3.02, "mean_angstrom": 3.54, "film_atoms": 13, "film_atoms_near_the_least": 5, "near_means_within_angstrom": 0.35}}, "in_the_top_angstrom_of_a_cell_of_the_bare_face": "3 Si and 1 Zr", "area_angstrom2": 117.1, "film_principal_strains": [0.0613, -0.0489], "angle_as_laid_between_film_shortest_in_plane_bond_and_face_shortest_repeat_degrees": 24.0, "k_mesh": [3, 2, 1], "crystals": ["ZrSi₂ is indexed in Cmcm, with a = 3.685 Å, b = 14.809 Å, c = 3.661 Å, as DFT relaxed it. It started from the Crystallography Open Database's entry 1532424, which PET-MAD relaxed first."], "structure_relaxed_by_PET_MAD": {"cell_angstrom": [[-8.52, -5.117, 0.0], [5.851, -10.234, 0.0], [0.0, 0.0, 28.801]], "elements": ["Si", "Si", "Si", "Zr", "Zr", "Zr", "Zr", "Zr", "Zr", "Si", "Si", "Si", "Si", "Si", "Si", "Si", "Si", "Si", "Si", "Si", "Si", "Zr", "Zr", "Zr", "Zr", "Zr", "Zr", "Si", "Si", "Si", "Si", "Si", "Si", "Si", "Si", "Si", "Si", "Si", "Si", "Zr", "Zr", "Zr", "Zr", "Zr", "Zr", "Si", "Si", "Si", "Si", "Si", "Si", "Si", "Si", "Si", "Si", "Si", "Si", "Zr", "Zr", "Zr", "Zr", "Zr", "Zr", "Si", "Si", "Si", "Si", "Si", "Si", "Si", "Si", "Si", "Ti", "Ti", "Ti", "Ti", "Ti", "Ti", "Ti", "Ti", "Ti", "Ti", "Ti", "Ti", "Ti", "N", "N", "N", "N", "N", "N", "N", "N", "N", "N", "N", "N", "N", "Ti", "Ti", "Ti", "Ti", "Ti", "Ti", "Ti", "Ti", "Ti", "Ti", "Ti", "Ti", "Ti", "N", "N", "N", "N", "N", "N", "N", "N", "N", "N", "N", "N", "N", "Ti", "Ti", "Ti", "Ti", "Ti", "Ti", "Ti", "Ti", "Ti", "Ti", "Ti", "Ti", "Ti", "N", "N", "N", "N", "N", "N", "N", "N", "N", "N", "N", "N", "N", "Ti", "Ti", "Ti", "Ti", "Ti", "Ti", "Ti", "Ti", "Ti", "Ti", "Ti", "Ti", "Ti", "N", "N", "N", "N", "N", "N", "N", "N", "N", "N", "N", "N", "N"], "positions_angstrom": [[-1.067, -5.688, 5.5], [-0.177, -0.57, 5.5], [-1.956, -10.805, 5.5], [-2.354, -8.146, 5.911], [-1.464, -3.029, 5.911], [-3.244, -13.263, 5.911], [1.462, -4.892, 6.624], [-6.168, -4.892, 6.624], [0.572, -10.009, 6.624], [1.174, -2.22, 6.432], [-0.605, -12.455, 6.432], [0.284, -7.338, 6.432], [-4.032, -6.521, 7.407], [2.708, -11.639, 7.407], [3.598, -6.521, 7.407], [-4.505, -9.086, 7.355], [-3.615, -3.969, 7.355], [3.125, -9.086, 7.355], [-0.222, -3.225, 8.207], [-2.002, -13.459, 8.207], [-1.112, -8.342, 8.207], [-1.493, -5.656, 8.326], [-0.603, -0.539, 8.326], [-2.383, -10.773, 8.326], [-6.134, -7.456, 9.08], [0.607, -12.574, 9.08], [1.496, -7.456, 9.08], [1.238, -4.783, 9.236], [-6.392, -4.783, 9.236], [0.348, -9.9, 9.236], [-4.033, -9.137, 9.956], [-3.144, -4.02, 9.956], [3.597, -9.137, 9.956], [-3.597, -6.577, 9.958], [3.144, -11.694, 9.958], [-4.486, -11.694, 9.958], [-7.978, -5.81, 10.772], [-1.199, -10.944, 10.736], [-0.27, -5.824, 10.806], [-1.427, -8.254, 10.906], [-0.618, -3.146, 10.932], [-2.4, -13.378, 10.91], [2.418, -4.953, 11.698], [-5.238, -4.995, 11.651], [1.49, -10.088, 11.643], [-6.558, -7.413, 11.781], [0.23, -12.537, 11.818], [1.202, -7.377, 11.905], [-3.098, -6.678, 12.362], [-2.353, -1.552, 12.507], [-4.053, -11.845, 12.447], [-3.541, -9.137, 12.366], [-2.672, -4.049, 12.419], [3.969, -9.19, 12.538], [0.54, -3.338, 13.604], [-1.341, -13.523, 13.491], [0.15, -8.605, 13.654], [0.123, -0.683, 13.415], [-1.509, -10.809, 13.372], [-0.599, -5.836, 13.5], [-5.196, -7.584, 13.977], [1.439, -12.907, 14.178], [2.568, -7.488, 14.474], [1.738, -4.738, 15.071], [-5.938, -5.014, 14.362], [0.414, -10.633, 15.248], [-2.12, -8.116, 14.244], [-1.834, -2.262, 15.047], [-3.179, -11.923, 15.133], [-3.523, -5.272, 14.279], [3.151, -10.151, 15.168], [-4.591, -10.227, 14.228], [-6.487, -16.96, 16.99], [-7.235, -14.142, 17.04], [-8.033, -11.492, 16.991], [-8.612, -8.707, 17.029], [-3.286, -16.139, 17.0], [-4.119, -13.466, 16.997], [-4.853, -10.682, 16.949], [-5.495, -7.909, 17.115], [-0.375, -15.448, 16.987], [-1.022, -12.705, 17.021], [-10.33, -14.932, 16.96], [-10.997, -12.235, 16.911], [-5.849, -19.764, 16.966], [-8.416, -15.973, 17.035], [-9.112, -13.226, 17.003], [-9.816, -10.476, 16.956], [-4.576, -17.917, 16.94], [-5.305, -15.201, 17.024], [-6.055, -12.459, 16.869], [-6.749, -9.695, 16.937], [-1.537, -17.186, 17.03], [-2.211, -14.408, 16.986], [-2.93, -11.66, 16.953], [-3.661, -8.908, 17.038], [-4.35, -6.175, 17.02], [-7.674, -18.711, 16.91], [-7.687, -18.737, 19.065], [-8.396, -15.983, 19.082], [-9.11, -13.23, 19.095], [-9.811, -10.476, 19.075], [-4.63, -17.953, 19.068], [-5.315, -15.193, 19.085], [-6.028, -12.442, 19.043], [-6.726, -9.712, 19.074], [-1.557, -17.17, 19.109], [-2.245, -14.406, 19.091], [-2.963, -11.659, 19.065], [-3.635, -8.915, 19.095], [-4.326, -6.137, 19.099], [-6.506, -16.964, 19.07], [-7.208, -14.215, 19.082], [-7.918, -11.46, 19.043], [-8.603, -8.71, 19.055], [-3.43, -16.183, 19.064], [-4.137, -13.425, 19.064], [-4.839, -10.682, 19.049], [-5.522, -7.926, 19.087], [-0.358, -15.394, 19.068], [-1.057, -12.637, 19.046], [-10.281, -15.01, 19.041], [-10.979, -12.25, 19.041], [-5.819, -19.721, 19.046], [-6.513, -16.972, 21.188], [-7.207, -14.217, 21.188], [-7.902, -11.462, 21.188], [-8.597, -8.706, 21.188], [-3.441, -16.185, 21.188], [-4.136, -13.43, 21.188], [-4.831, -10.674, 21.188], [-5.526, -7.919, 21.188], [-0.37, -15.398, 21.188], [-1.064, -12.642, 21.188], [-10.279, -15.004, 21.188], [-10.974, -12.249, 21.188], [-5.818, -19.728, 21.188], [-8.396, -15.988, 21.188], [-9.091, -13.233, 21.188], [-9.785, -10.477, 21.188], [-4.629, -17.956, 21.188], [-5.324, -15.201, 21.188], [-6.019, -12.446, 21.188], [-6.714, -9.69, 21.188], [-1.558, -17.169, 21.188], [-2.253, -14.414, 21.188], [-2.948, -11.658, 21.188], [-3.642, -8.903, 21.188], [-4.337, -6.148, 21.188], [-7.701, -18.744, 21.188], [-7.701, -18.744, 23.301], [-8.396, -15.988, 23.301], [-9.091, -13.233, 23.301], [-9.785, -10.477, 23.301], [-4.629, -17.956, 23.301], [-5.324, -15.201, 23.301], [-6.019, -12.446, 23.301], [-6.714, -9.69, 23.301], [-1.558, -17.169, 23.301], [-2.253, -14.414, 23.301], [-2.948, -11.658, 23.301], [-3.642, -8.903, 23.301], [-4.337, -6.147, 23.301], [-6.513, -16.972, 23.301], [-7.207, -14.217, 23.301], [-7.902, -11.462, 23.301], [-8.597, -8.706, 23.301], [-3.441, -16.185, 23.301], [-4.136, -13.43, 23.301], [-4.831, -10.674, 23.301], [-5.526, -7.919, 23.301], [-0.37, -15.398, 23.301], [-1.064, -12.642, 23.301], [-10.279, -15.004, 23.301], [-10.974, -12.249, 23.301], [-5.818, -19.728, 23.301]]}, "structure_relaxed_by_DFT": {"cell_angstrom": [[-8.52, -5.117, 0.0], [5.851, -10.234, 0.0], [0.0, 0.0, 28.801]], "elements": ["Si", "Si", "Si", "Zr", "Zr", "Zr", "Zr", "Zr", "Zr", "Si", "Si", "Si", "Si", "Si", "Si", "Si", "Si", "Si", "Si", "Si", "Si", "Zr", "Zr", "Zr", "Zr", "Zr", "Zr", "Si", "Si", "Si", "Si", "Si", "Si", "Si", "Si", "Si", "Si", "Si", "Si", "Zr", "Zr", "Zr", "Zr", "Zr", "Zr", "Si", "Si", "Si", "Si", "Si", "Si", "Si", "Si", "Si", "Si", "Si", "Si", "Zr", "Zr", "Zr", "Zr", "Zr", "Zr", "Si", "Si", "Si", "Si", "Si", "Si", "Si", "Si", "Si", "Ti", "Ti", "Ti", "Ti", "Ti", "Ti", "Ti", "Ti", "Ti", "Ti", "Ti", "Ti", "Ti", "N", "N", "N", "N", "N", "N", "N", "N", "N", "N", "N", "N", "N", "Ti", "Ti", "Ti", "Ti", "Ti", "Ti", "Ti", "Ti", "Ti", "Ti", "Ti", "Ti", "Ti", "N", "N", "N", "N", "N", "N", "N", "N", "N", "N", "N", "N", "N", "Ti", "Ti", "Ti", "Ti", "Ti", "Ti", "Ti", "Ti", "Ti", "Ti", "Ti", "Ti", "Ti", "N", "N", "N", "N", "N", "N", "N", "N", "N", "N", "N", "N", "N", "Ti", "Ti", "Ti", "Ti", "Ti", "Ti", "Ti", "Ti", "Ti", "Ti", "Ti", "Ti", "Ti", "N", "N", "N", "N", "N", "N", "N", "N", "N", "N", "N", "N", "N"], "positions_angstrom": [[-1.067, -5.688, 5.5], [-0.177, -0.57, 5.5], [-1.956, -10.805, 5.5], [-2.354, -8.146, 5.911], [-1.464, -3.029, 5.911], [-3.244, -13.263, 5.911], [1.462, -4.892, 6.624], [-6.168, -4.892, 6.624], [0.572, -10.009, 6.624], [1.174, -2.22, 6.432], [-0.605, -12.455, 6.432], [0.284, -7.338, 6.432], [-4.032, -6.521, 7.407], [2.708, -11.639, 7.407], [3.598, -6.521, 7.407], [-4.505, -9.086, 7.355], [-3.615, -3.969, 7.355], [3.125, -9.086, 7.355], [-0.222, -3.225, 8.207], [-2.002, -13.459, 8.207], [-1.112, -8.342, 8.207], [-1.493, -5.656, 8.326], [-0.603, -0.539, 8.326], [-2.383, -10.773, 8.326], [-6.134, -7.456, 9.08], [0.607, -12.574, 9.08], [1.496, -7.456, 9.08], [1.238, -4.783, 9.236], [-6.392, -4.783, 9.236], [0.348, -9.9, 9.236], [-4.033, -9.137, 9.956], [-3.144, -4.02, 9.956], [3.597, -9.137, 9.956], [-3.597, -6.577, 9.958], [3.144, -11.694, 9.958], [-4.486, -11.694, 9.958], [-7.966, -5.821, 10.776], [-1.164, -10.954, 10.744], [-0.255, -5.828, 10.802], [-1.411, -8.264, 10.891], [-0.624, -3.159, 10.944], [-2.381, -13.391, 10.914], [2.42, -4.968, 11.693], [-5.252, -4.994, 11.648], [1.482, -10.083, 11.672], [-6.555, -7.42, 11.767], [0.234, -12.529, 11.842], [1.194, -7.374, 11.907], [-3.106, -6.705, 12.385], [-2.347, -1.561, 12.529], [-4.022, -11.857, 12.486], [-3.534, -9.166, 12.343], [-2.692, -4.094, 12.465], [3.981, -9.215, 12.516], [0.557, -3.316, 13.547], [-1.307, -13.538, 13.511], [0.103, -8.54, 13.67], [0.139, -0.678, 13.451], [-1.47, -10.808, 13.406], [-0.595, -5.838, 13.504], [-5.194, -7.602, 13.966], [1.444, -12.952, 14.23], [2.59, -7.45, 14.436], [1.71, -4.723, 15.039], [-5.881, -5.033, 14.362], [0.467, -10.572, 15.218], [-2.2, -8.118, 14.339], [-1.816, -2.19, 15.012], [-3.169, -11.917, 15.104], [-3.441, -5.402, 14.423], [3.181, -10.097, 15.126], [-4.563, -10.175, 14.278], [-6.429, -16.96, 16.96], [-7.224, -14.09, 16.994], [-8.005, -11.464, 16.97], [-8.597, -8.677, 17.02], [-3.257, -16.097, 16.994], [-4.083, -13.45, 16.957], [-4.832, -10.682, 16.928], [-5.449, -7.859, 17.043], [-0.373, -15.396, 16.958], [-1.025, -12.683, 16.993], [-10.312, -14.871, 16.919], [-10.969, -12.191, 16.781], [-5.821, -19.77, 16.94], [-8.39, -15.959, 16.997], [-9.088, -13.191, 16.974], [-9.771, -10.428, 16.956], [-4.544, -17.899, 16.914], [-5.298, -15.181, 16.983], [-6.033, -12.422, 16.839], [-6.732, -9.668, 16.893], [-1.515, -17.155, 16.976], [-2.183, -14.378, 16.94], [-2.908, -11.617, 16.934], [-3.638, -8.878, 17.013], [-4.348, -6.124, 17.011], [-7.637, -18.67, 16.865], [-7.66, -18.71, 19.017], [-8.359, -15.941, 19.019], [-9.109, -13.2, 19.063], [-9.794, -10.449, 19.048], [-4.606, -17.917, 19.047], [-5.299, -15.173, 19.044], [-6.003, -12.417, 19.008], [-6.695, -9.675, 19.028], [-1.52, -17.14, 19.066], [-2.226, -14.379, 19.063], [-2.94, -11.624, 19.025], [-3.615, -8.875, 19.057], [-4.297, -6.113, 19.061], [-6.493, -16.942, 19.036], [-7.193, -14.182, 19.041], [-7.899, -11.434, 19.014], [-8.578, -8.677, 19.02], [-3.406, -16.151, 19.032], [-4.114, -13.396, 19.026], [-4.819, -10.655, 19.014], [-5.503, -7.893, 19.036], [-0.336, -15.361, 19.04], [-1.036, -12.61, 19.004], [-10.261, -14.974, 18.999], [-10.962, -12.218, 18.999], [-5.799, -19.694, 19.017], [-6.494, -16.945, 21.144], [-7.189, -14.19, 21.144], [-7.884, -11.434, 21.144], [-8.578, -8.679, 21.144], [-3.422, -16.158, 21.144], [-4.117, -13.403, 21.144], [-4.812, -10.647, 21.144], [-5.507, -7.892, 21.144], [-0.351, -15.371, 21.144], [-1.046, -12.615, 21.144], [-10.26, -14.977, 21.144], [-10.955, -12.222, 21.144], [-5.799, -19.701, 21.144], [-8.377, -15.961, 21.144], [-9.072, -13.206, 21.144], [-9.767, -10.45, 21.144], [-4.611, -17.929, 21.144], [-5.306, -15.174, 21.144], [-6.0, -12.418, 21.144], [-6.695, -9.663, 21.144], [-1.539, -17.142, 21.144], [-2.234, -14.387, 21.144], [-2.929, -11.631, 21.144], [-3.624, -8.876, 21.144], [-4.319, -6.12, 21.144], [-7.682, -18.717, 21.144], [-7.682, -18.717, 23.256], [-8.377, -15.961, 23.256], [-9.072, -13.206, 23.256], [-9.767, -10.45, 23.256], [-4.611, -17.929, 23.256], [-5.306, -15.174, 23.256], [-6.0, -12.418, 23.256], [-6.695, -9.663, 23.256], [-1.539, -17.142, 23.256], [-2.234, -14.387, 23.256], [-2.929, -11.631, 23.256], [-3.624, -8.876, 23.256], [-4.319, -6.12, 23.256], [-6.494, -16.945, 23.256], [-7.189, -14.19, 23.256], [-7.884, -11.434, 23.256], [-8.578, -8.679, 23.256], [-3.422, -16.158, 23.256], [-4.117, -13.403, 23.256], [-4.812, -10.647, 23.256], [-5.507, -7.892, 23.256], [-0.351, -15.371, 23.256], [-1.046, -12.615, 23.256], [-10.26, -14.977, 23.256], [-10.955, -12.222, 23.256], [-5.799, -19.701, 23.256]]}, "notes_on_the_results": {"warnings": ["The ceramic's top, from which the height is taken, is at its highest Si, and 0.30 Å above the bare face's. Of the atoms in its outer 1 Å, 4 of 9 Si have risen by 0.19 to 0.66 Å, 2 of 3 Zr have risen by 0.11 to 0.32 Å, 3 of 9 Si have sunk by 0.18 to 0.58 Å and 1 of 3 Zr has sunk by 0.15 Å. The rest have kept their heights within 0.1 Å."]}, "run_times": ["search of a film's placings with PET-MAD (176 atoms): 256 s on 16 vCPUs (AMD EPYC).", "r²SCAN+rVV10 relaxation of a slab, 5 runs (72 to 176 atoms): 46 to 590 s each on 16 vCPUs (AMD EPYC, Intel Xeon)."]}